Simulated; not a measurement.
{"formula": "NiV3O8", "space_group": "C2", "property": "magnetic ground state among collinear orders", "method": {"name": "r²SCAN+U (U = 2.4 eV on Ni and 1 eV on V)", "program": "dft", "known_error": "On oxides and halides with a U in our tests, it told rightly whether a magnet has a net moment or is an antiferromagnet in 158 of 184, missed measured ordered moments by 0.3 μB on average, and gave an order to 10 of 11 that really have none. Its competing phases and elements may have used one too. Put on one zero, their energies agreed within 0.13 meV per atom in nine of ten, but about one magnetic run in fifty ended in another state."}, "notes": ["The moments are spins alone, and a site's is that within a sphere whose radius is about 0.4 of its atom's shortest bond.", "A label such as V1 counts that element's sites, in the structure's order.", "In our tests on oxides, the gap in r²SCAN with a U missed measured ones by 0.5 eV on average, and was about as often too wide as too narrow."], "caution": "Some of these results are doubtful; see the notes after them.", "values": {"magnetic_order": "antiferromagnetic", "kind_of_order_is_decided_in_this_method": true, "net_moment_μB_per_formula_unit": 0.0, "site_moments_μB": {"Ni": [1.65, -1.65], "V1": [0.64, -0.64], "O2": [0.04, -0.04]}, "list_of_orders": [{"order": "the ground state's order (spins opposed in none of the Ni–V1 pairs at 4.69 Å and all at 5.49 Å)", "energy_meV_per_magnetic_atom": -6.3}, {"order": "spins opposed in half of the Ni–V1 pairs at 4.69 Å and half at 5.49 Å", "energy_meV_per_magnetic_atom": -5.4}, {"order": "spins opposed in half of the Ni–V1 pairs at 4.69 Å and none at 5.49 Å", "energy_meV_per_magnetic_atom": -5.2}, {"order": "spins opposed in all of the Ni–V1 pairs at 4.69 Å and none at 5.49 Å", "energy_meV_per_magnetic_atom": -4.6}, {"order": "parallel spins", "energy_meV_per_magnetic_atom": 0}]}, "structure": {"cell": {"a": 8.132, "b": 7.558, "c": 7.542, "beta": 92.91}, "sites": [["Ni", "2a", 0, 0, 0], ["V", "2b", 0, 0.6321, 0.5], ["V", "4c", 0.1935, 0.327, 0.2481], ["O", "4c", 0.0666, 0.4998, 0.3257], ["O", "4c", 0.0772, 0.1556, 0.1871], ["O", "4c", 0.1679, 0.7672, 0.5732], ["O", "4c", 0.1999, 0.9001, 0.9188]], "relaxed_in": "r²SCAN+U (U = 2.4 eV on Ni and 1 eV on V)", "starting_structure": "a calculated one from the Alexandria database"}, "ground_state": {"method": "r²SCAN+U", "program": "dft", "energy_above_hull_meV_per_atom": 117}, "notes_on_the_results": {"notes": ["By their coarse meshes of k-points, the list's energies can be several meV off.", "Another structure of this formula, one from the Materials Project in space group Cm, lies 57 meV per atom below the crystal.", "Spins are parallel out to 4.69 Å, and opposed in all of the Ni–V1 pairs at 5.49 Å and in all of the Ni–Ni pairs at 5.55 Å. The spins form alternating (100) layers, 4.1 Å apart.", "This is the lowest state found from 11 collinear starts. The list's distances and energies, per magnetic atom, are from rougher runs with fewer k-points, on the structure relaxed from parallel spins. With the full k-points, and relaxed only where that promised a gain, this state lies 6.3 meV per magnetic atom below parallel spins. Relaxing this order promised next to no gain, so its structure is the one to which the parallel start relaxed. In rougher runs, whose k-points may differ, another magnetic order has nearly the lowest one's energy, and a gap in r²SCAN+U that is about 0.4 eV narrower. The list leaves out further states, from −4.4 up. The atoms that count as magnetic here are all of the Ni and 1/3 of the V.", "The electrons with a U may settle in several states, and this is the lowest that a search found in this cell."]}}